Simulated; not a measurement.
{"formula": "V3RuRh6", "space_group": "P2_1/m", "property": "relaxed structure and formation energy", "method": {"name": "r²SCAN", "program": "dft", "known_error": "On magnetic metals in our tests, it missed measured formation enthalpies by 0.08 eV per atom and volumes by 2% on average. Its competing phases and elements may have used any of our builds. Put on one zero, their energies agreed within 0.13 meV per atom in nine of ten, but about one magnetic run in fifty ended in another state."}, "notes": ["A learned potential took the relaxation's first steps, and DFT finished it. No distortion of lower symmetry was looked for, except any that an order of spins or orbitals brings, so the crystal may be unstable against one.", "The hull is built from a list of measured and predicted phases of these elements, in the same method. Most of those were relaxed by a learned potential and then loosely by DFT, which in a few left the potential's cell as it was.", "In our tests the cohesive energies of 22 transition metals missed by 0.4 eV per atom on average, and a compound carries its elements' errors in proportion.", "The states at the Fermi level are averaged over about 0.1 eV.", "A label such as V1 counts that element's sites, in the structure's order.", "The formation energy is relative to bcc V, hcp Ru and fcc Rh.", "Our list of phases has no other structure of this formula, so none was compared.", "r²SCAN can give a metal moments that are too large, or that the real one lacks, and can choose the wrong order."], "caution": "Some of these results are doubtful; see the notes after them.", "structure": {"cell": {"a": 7.156, "b": 4.284, "c": 9.322, "beta": 109.19}, "sites": [["V", "2e", 0.0875, 0.25, 0.2334], ["V", "2e", 0.3008, 0.25, 0.0299], ["V", "2e", 0.6932, 0.25, 0.6284], ["Ru", "2e", 0.9026, 0.25, 0.4336], ["Rh", "2e", 0.0957, 0.25, 0.7321], ["Rh", "2e", 0.2973, 0.25, 0.5319], ["Rh", "2e", 0.4924, 0.25, 0.3285], ["Rh", "2e", 0.5004, 0.25, 0.8351], ["Rh", "2e", 0.7012, 0.25, 0.1329], ["Rh", "2e", 0.8928, 0.25, 0.9287]], "relaxed_in": "r²SCAN", "before_relaxation": {"source": "a calculated one from the Alexandria database", "space_group": "P2_1/m", "cell": {"a": 7.221, "b": 4.318, "c": 9.405, "beta": 109.28}, "sites": [["V", "2e", 0.0865, 0.25, 0.2362], ["V", "2e", 0.3004, 0.25, 0.0311], ["V", "2e", 0.6932, 0.25, 0.6317], ["Ru", "2e", 0.9028, 0.25, 0.4333], ["Rh", "2e", 0.0925, 0.25, 0.7319], ["Rh", "2e", 0.2958, 0.25, 0.5298], ["Rh", "2e", 0.4906, 0.25, 0.3288], ["Rh", "2e", 0.501, 0.25, 0.8346], ["Rh", "2e", 0.7011, 0.25, 0.1331], ["Rh", "2e", 0.8923, 0.25, 0.928]]}}, "values": {"formation_energy_eV_per_atom": -0.363, "energy_above_hull_meV_per_atom": 41, "cohesive_energy_eV_per_atom": 5.66, "band_gap_eV": 0.0, "states_at_fermi_level_per_eV_per_atom": 0.73, "unenhanced_sommerfeld_coefficient_mJ_per_K2_per_mol_of_atoms": 1.72, "density_g_per_cm3": 10.72, "volume_Å3_per_atom": 13.49, "magnetic_order": "ferromagnetic", "kind_of_order_is_decided_in_this_method": false, "net_moment_μB_per_formula_unit": 1.56, "dimensions_of_bonding": 3, "is_polar": false, "nearest_neighbours_Å": {"V–Rh": 2.59, "V–Ru": 2.62, "Rh–Rh": 2.64}, "neighbours": {"V1": "8 Rh at 2.59 to 2.74 Å, 1 Ru at 2.62 Å and 3 V (2 at 2.72 and 1 at 2.80 Å) [anticuboctahedron]", "V2": "11 Rh at 2.62 to 2.76 Å and 1 V at 2.80 Å [anticuboctahedron]", "V3": "9 Rh at 2.62 to 2.72 Å, 1 Ru at 2.71 Å and 2 V at 2.72 Å [anticuboctahedron]", "Ru": "2 V at 2.62 and 2.71 Å, 2 Ru at 2.63 Å and 8 Rh at 2.64 to 2.77 Å [anticuboctahedron]", "Rh1 and Rh2": "4 V at 2.59 to 2.72 Å, 3 Ru at 2.64 to 2.67 Å and 5 Rh at 2.66 to 2.73 Å [anticuboctahedron]", "Rh3": "5 V at 2.62 to 2.74 Å, 6 Rh at 2.64 to 2.71 Å and 1 Ru at 2.77 Å [anticuboctahedron]", "Rh4": "8 Rh at 2.64 to 2.73 Å and 4 V (3 at 2.65 and 1 at 2.71 Å) [anticuboctahedron]", "Rh5": "4 V (1 at 2.61, 2 at 2.62 and 1 at 2.71 Å), 7 Rh at 2.65 to 2.71 Å and 1 Ru at 2.70 Å [anticuboctahedron]", "Rh6": "7 V at 2.65 to 2.76 Å and 5 Rh (1 at 2.65, 2 at 2.69 and 2 at 2.71 Å) [anticuboctahedron]"}, "lowest_mixture_of_other_formulas": [{"formula": "VRh3", "space_group": "P6_3/mmc", "share_of_atoms": 0.8, "formation_energy_eV_per_atom": -0.424, "structure_is_from": "the Materials Project"}, {"formula": "V5Ru3", "space_group": "Cmmm", "share_of_atoms": 0.1, "formation_energy_eV_per_atom": -0.367, "structure_is_from": "Alexandria"}, {"formula": "V3Ru5", "space_group": "Pbam", "share_of_atoms": 0.1, "formation_energy_eV_per_atom": -0.29, "structure_is_by_analogy": true}], "energy_above_that_mixture_meV_per_atom": 41}, "notes_on_the_results": {"notes": ["The VRh₃ in the mixture lies 9 meV per atom below a measured form, which is in space group Pm-3m (COD 1523066).", "The magnetic order is undecided, since the lowest states are too close to rank with confidence."]}, "run_times": {"relaxation_and_ground_state": ["The learned potential PET-OMat, first guess at the structure, which DFT may not use (20 atoms): 14 s on 4 vCPUs (AMD EPYC).", "r²SCAN single point (20 atoms, 36 k-points, spin-polarised): 82 s on 4 vCPUs (Intel Xeon).", "r²SCAN single point, 32 runs: from 13 s (20 atoms, 168 k-points, spin-polarised, light settings) to 5.8 min (40 atoms, 90 k-points, spin-polarised, light settings) on 16 vCPUs, summing to 53 min.", "r²SCAN relaxation, 2 runs (spin-polarised): 30 s (20 atoms, 144 k-points, 6 steps) and 4.5 min (40 atoms, 160 k-points, 4 steps) on 16 vCPUs.", "r²SCAN single point with band energies (20 atoms, 320 k-points, bands at 252 k-points, spin-polarised): 92 s on 16 vCPUs (Intel Xeon).", "Together these used 16 vCPU-hours."]}}